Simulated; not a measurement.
{"formula": "NbFeIrAl", "space_group": "F-43m", "property": "optical response and colour of a metal", "method": {"name": "r²SCAN", "program": "dft", "known_error": "In our tests on 21 metals, its reflectance near 633 nm missed the measured one by 4 percentage points in the median, but by 19 to 28 in copper, TiN and AuAl₂, and in an earlier test by 38 in VN."}, "notes": ["The spectrum is that of independent particles, without local fields or spin–orbit coupling. The free electrons' damping isn't calculated, but taken as 0.1 eV. The transitions between bands are smeared by 0.1 eV, and their lifetimes, which would smooth peaks and dips, are left out.", "A reflectance is a flat surface's at normal incidence, and the colour is that of its mirror reflection in daylight. They and ε are means over polarisations. The film is free-standing and has that mean ε, and the sunlight is AM1.5G. The sphere is far smaller than the wavelength, and a value for a range is a mean over photon energy. The dip is the lowest clear local minimum from 390 to 750 nm, and its place is only rough.", "These are the figures of the magnetic order that is given, and can change much with that order. The plasma energy and colour can be far off if the moments are false. Its magnetic order, with its orbitals, has less symmetry than the structure, and so adds to any difference between polarisations. Domains, or warmth, would average that part out.", "The lowest plasmon is taken as the first energy at which ε₁ rises through zero with an ε₂ under 2, or under 5 if that zero is sharp. The strongest peak of energy loss can lie far higher. Over 8 eV ε₁ often grazes zero, so the plasmon can be many eV wide, and another zero could have counted. Its energy hasn't been tested against measurement.", "The remaining notes are on the crystal's structure and ground state.", "r²SCAN puts the magnetic metals Cr, Fe and Co too low in energy beside many of their compounds, so one that has been made can seem unstable, most of all where that element is among its competing phases.", "r²SCAN can give a metal moments that are too large, or that the real one lacks, and can choose the wrong order."], "caution": "The crystal's structure or ground state is in some doubt; see the notes after the results.", "structure": {"cell": {"a": 6.127}, "sites": [["Nb", "4a", 0, 0, 0], ["Fe", "4c", 0.25, 0.25, 0.25], ["Ir", "4d", 0.75, 0.75, 0.75], ["Al", "4b", 0.5, 0.5, 0.5]], "relaxed_in": "r²SCAN", "starting_structure": "a calculated one from the Open Quantum Materials Database"}, "values": {"unscreened_plasma_energy_of_free_electrons_eV": 2.6, "lowest_plasmon_eV": 19.19, "interband_onset_eV": null, "reflectance_percent": {"450 nm": 50, "550 nm": 50, "633 nm": 51, "650 nm": 50}, "permittivity_at_633_nm": {"ε1": 13, "ε2": 22}, "dip_in_reflectance": {"wavelength_nm": 740, "reflectance_percent": 48}, "interband_ε2": {"0.5 eV": 54, "0.75 eV": 30, "1 eV": 25, "1.25 eV": 26, "1.5 eV": 22, "2 eV": 22, "3 eV": 26, "5 eV": 13}, "colour_CIELAB": {"L*": 76, "a*": 1, "b*": 0, "C*": 1}, "sunlight_absorbed_by_an_opaque_piece_percent": 48, "daylight_through_a_10_nm_film_percent": 20, "width_of_hyperbolic_range_eV": null, "absorption_of_a_small_sphere_in_water_um2_per_um3": {"400 to 700 nm": 8.2, "700 to 1350 nm": 4.2}, "mean_interband_ε2_from_800_to_2500_nm": 30}, "ground_state": {"method": "r²SCAN", "program": "dft", "energy_above_hull_meV_per_atom": 18, "magnetic_order": "antiferromagnetic"}, "notes_on_the_results": {"notes": ["The mean ε₁ first rises through zero at 0.33 eV, but with an ε₂ of 71 that is too damped to count as a plasmon. The lowest zero that is sharp, or has little loss, is the plasmon at 19.19 eV.", "Up to 8 eV, the mean ε₂ of the transitions between bands has a local peak of 25 at 3.1 eV. It is already over 1 at 0.3 eV, the lowest energy that is looked at, so no onset is given. A clear window, in which it stays under 1 just above the plasmon, is looked for only where the plasmon lies under 5 eV.", "At 633 nm, depending on the polarisation, the reflectance runs from 48 to 52%, a contrast of 4 points.", "The absorption of a small sphere of it in water has no strong, clear peak between 0.5 and 5 eV, but rises to 42 μm² per μm³ by 5 eV. The sphere's plasmon needs ε₁ near −3.5 and a small ε₂.", "From 0.59 eV to 0.77 eV, ε₁ is negative for one polarisation and positive for another, and that is the widest of several such stretches. But to count as hyperbolic it has to be larger in size than ε₂ in both, and no such range is 0.05 eV wide. Within that stretch it comes nearest at 0.69 eV, where ε is −6.7 + 45i along c and 5.7 + 34i along b.", "The order of its spins splits polarisations that the structure makes alike, so its contrast between polarisations and any hyperbolic range may owe something to that order, and aren't given as values.", "The remaining notes are on the crystal's structure and ground state.", "In its magnetic order, a distortion strains the crystal by up to 0.8%, which is averaged out in the structure that is given."]}, "run_times": {"this_property": ["r²SCAN single point with independent-particle optics (8 atoms, 768 k-points, 384-point k-mesh for the optics, 118 bands, k·p interpolation between the k-points, spin-polarised): 2.2 min on 4 vCPUs (AMD EPYC)."]}}